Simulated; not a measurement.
{"formula": "YScO3", "space_group": "Pnma", "property": "Seebeck coefficient against doping and temperature", "of": {"carriers": "holes"}, "method": {"name": "Boltzmann equation at a constant relaxation time, on r²SCAN's bands with spin–orbit coupling", "program": "The DFT code and BoltzTraP2 26.3.1", "known_error": "In our only tests with gaps over 1 eV in r²SCAN, on three oxides and TiCoSb, whose gaps reach 2.2 eV, it fell short of all 14 measured coefficients, typically by a third."}, "notes": ["BoltzTraP2 interpolated the bands from 118 k-points that symmetry leaves distinct, and misses further points near the edges by about 2 meV.", "Each mass is that of one parabolic band with as many holes and the same conductivity or Seebeck coefficient.", "The values without an axis are for grains of all orientations side by side.", "While one sign of carrier conducts, the coefficient depends on how the relaxation time changes with energy, and not on its length. The second set of values has scattering in proportion to the density of states, which in doped crystals missed measurements by more, nearly always falling short, and sometimes had the wrong sign.", "Doping only moves the Fermi level in the static crystal's bands, which is crude at 10²¹ per cm³. Phonon drag and polarons are left out, and whether the crystal can be so doped or so heated isn't calculated.", "The remaining notes are on the crystal's structure and ground state.", "The gap in r²SCAN is typically 20 to 30% too narrow, by our tests."], "structure": {"cell": {"a": 5.712, "b": 7.912, "c": 5.42}, "sites": [["Y", "4c", 0.0631, 0.25, 0.4801], ["Sc", "4a", 0, 0, 0], ["O", "4c", 0.4433, 0.25, 0.6294], ["O", "8d", 0.194, 0.5678, 0.6912]], "relaxed_in": "r²SCAN", "starting_structure": "a calculated one from the Materials Project"}, "values": {"net_doping_per_cm3": [1e+18, 1e+19, 1e+20, 1e+21], "seebeck_coefficient_microvolt_per_K": {"300 K": [575, 378, 194, 82], "600 K": [705, 507, 314, 154], "900 K": [785, 587, 390, 208]}, "seebeck_coefficient_with_scattering_by_density_of_states_microvolt_per_K": {"300 K": [499, 303, 122, 1], "600 K": [608, 410, 217, 50], "900 K": [684, 485, 289, 105]}, "seebeck_coefficient_by_axis_microvolt_per_K": {"a": {"300 K": [592, 396, 223, 141], "600 K": [775, 577, 385, 216], "900 K": [845, 647, 450, 260]}, "b": {"300 K": [570, 373, 187, 58], "600 K": [679, 481, 287, 120], "900 K": [751, 553, 356, 172]}, "c": {"300 K": [591, 394, 214, 118], "600 K": [748, 551, 358, 194], "900 K": [824, 626, 430, 243]}}, "conductivity_over_relaxation_time_1e18_per_ohm_m_s": {"300 K": [0.02, 0.2, 1.8, 12], "600 K": [0.013, 0.13, 1.2, 9.4], "900 K": [0.0082, 0.082, 0.8, 6.9]}, "conductivity_over_relaxation_time_by_axis_1e18_per_ohm_m_s": {"a": {"300 K": [0.0063, 0.063, 0.59, 6.2], "600 K": [0.006, 0.06, 0.6, 6.0], "900 K": [0.0053, 0.053, 0.53, 5.1]}, "b": {"300 K": [0.046, 0.46, 4.2, 24], "600 K": [0.026, 0.26, 2.5, 17], "900 K": [0.015, 0.15, 1.4, 11]}, "c": {"300 K": [0.007, 0.07, 0.67, 5.8], "600 K": [0.0058, 0.058, 0.57, 5.3], "900 K": [0.0046, 0.046, 0.45, 4.2]}}, "fermi_level_below_the_valence_band_top_eV": {"300 K": [-0.11, -0.05, 0.02, 0.13], "600 K": [-0.29, -0.17, -0.05, 0.09], "900 K": [-0.52, -0.34, -0.16, 0.03]}, "conductivity_mass_in_electron_masses": {"300 K": [1.4, 1.4, 1.5, 2.4], "600 K": [2.2, 2.2, 2.3, 3.0], "900 K": [3.4, 3.4, 3.5, 4.1]}, "seebeck_mass_in_electron_masses": {"300 K": [1.9, 1.9, 2.0, 2.9], "600 K": [2.6, 2.6, 2.6, 3.2], "900 K": [3.2, 3.2, 3.2, 3.4]}, "highest_power_factor_over_relaxation_time_1e10_W_per_m_K2_s": {"300 K": 8.0, "600 K": 22, "900 K": 30}, "doping_at_that_power_factor_per_cm3": {"300 K": 1e+21, "600 K": 1e+21, "900 K": 1e+21}, "seebeck_coefficient_at_that_power_factor_microvolt_per_K": {"300 K": 82, "600 K": 154, "900 K": 208}, "with_a_coefficient_of_at_least_100_microvolt_per_K": {"highest_power_factor_over_relaxation_time_1e10_W_per_m_K2_s": {"300 K": 7.6}, "doping_at_that_power_factor_per_cm3": {"300 K": 3e+20}, "seebeck_coefficient_at_that_power_factor_microvolt_per_K": {"300 K": 127}}, "gap_of_these_bands_eV": 5.06}, "ground_state": {"method": "r²SCAN", "program": "dft", "energy_above_hull_meV_per_atom": 15, "magnetic_order": "none"}, "notes_on_the_results": {"notes": ["The bands have a gap of 5.06 eV, against a gap of 5.06 eV without spin–orbit coupling.", "Within 0.3 eV of their top, the valence bands have maxima at Γ (one valley), at Γ (one valley, 0.13 eV lower), at Γ (one valley, 0.22 eV lower) and at the zone-boundary point k = (0.5, 0, 0.5) (one valley, 0.25 eV lower). Here k is in the reciprocal axes of the conventional cell. Valleys with a barrier of under 15 meV between them count as one.", "The highest power factor is sought among the dopings of 10¹⁷ to 10²¹ per cm³ that give the coefficient the carriers' own sign, and leave the Fermi level within 0.5 eV of the gap. At 300, 600 and 900 K it is still rising at one of those limits. At 300 K its coefficient is under 100 μV/K in size, so the carriers' own conduction of heat would leave a poor thermoelectric."]}, "run_times": {"this_property": ["r²SCAN+SOC single point with band energies, 3 runs (20 atoms, 36 k-points): from 16 s (bands at 4 k-points) to 2.1 min (bands at 102 k-points) on 16 vCPUs (AMD EPYC), summing to 3.2 min.", "BoltzTraP2, band interpolation and Boltzmann transport (20 atoms, 25 bands, 118 irreducible k-points): 10 s on 4 vCPUs (AMD EPYC).", "BoltzTraP2, band interpolation and search for valleys (20 atoms, 25 bands, 118 irreducible k-points): 3 s on 4 vCPUs (AMD EPYC).", "Together these used 52 vCPU-minutes."]}}